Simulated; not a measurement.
{"formula": "Cs2BaV3F12", "space_group": "C2/m", "property": "plasma frequency and Fermi velocity", "method": {"name": "r²SCAN+U (U = 1 eV on V)", "program": "The DFT code and BoltzTraP2 26.3.1", "known_error": "In our tests on 28 metals, its plasma frequencies missed the measured ones by 13% in the median and were mostly too high, most of all in the magnets Fe and FeSn, at 1.7 and 2.6 times the measured."}, "notes": ["These figures depend on the U, and this method can leave a real Mott insulator metallic.", "These are the figures of the magnetic order that is given, and can change much with that order.", "The remaining notes are on the crystal's structure and ground state.", "r²SCAN+U can choose the wrong magnetic order, or give one to a crystal that really has none.", "With a U, an order of the d orbitals can distort a crystal far more than it really does."], "caution": "Some of these results are doubtful; see the notes after them.", "structure": {"cell": {"a": 13.165, "b": 7.563, "c": 7.318, "beta": 123.15}, "sites": [["Cs", "4i", 0.3734, 0, 0.1637], ["Ba", "2a", 0, 0, 0], ["V", "2c", 0, 0, 0.5], ["V", "4f", 0.25, 0.25, 0.5], ["F", "4i", 0.1233, 0, 0.7996], ["F", "4i", 0.3031, 0, 0.5311], ["F", "8j", 0.0807, 0.1817, 0.4289], ["F", "8j", 0.1768, 0.231, 0.1824]], "relaxed_in": "r²SCAN+U (U = 1 eV on V)", "starting_structure": "a calculated one from the Alexandria database"}, "values": {"plasma_frequency_eV": null, "rms_fermi_velocity_1e5_m_per_s": null, "resistivity_times_mean_free_path_1e-16_ohm_m2": null, "spin_polarisation_of_current_percent": null}, "ground_state": {"method": "r²SCAN+U", "program": "dft", "energy_above_hull_meV_per_atom": 12, "magnetic_order": "ferromagnetic", "kind_of_order_is_decided_in_this_method": false}, "notes_on_the_results": {"notes": ["BoltzTraP2 interpolated the bands from 10610 irreducible k-points. The sums over the Fermi surface are at 300 K, without spin–orbit coupling. The plasma frequency is Drude's, unscreened. All electrons are taken to have one mean free path λ, which isn't calculated. Correlations that make electrons heavier are left out. The figures below failed a check, so they are only a guide, and aren't given as values.", "The plasma frequency is 1.15 eV along b, 0.05 at 10° from the normal to the ab plane and 0.04 at 10° from a, with a root mean square of 0.67. The root-mean-square velocity is 1.41 × 10⁵ m/s.", "The resistivity times λ is 57.5 × 10⁻¹⁶ Ω m² along b, 9000 at 3° from c and 19000 at 3° from the normal to the bc plane, with a harmonic mean of 171. A product of over 999 isn't given as a value, since it is only rough, and the k-mesh's noise can make it far too low.", "The mean plasma frequency is 0.67 eV for the majority spin and 0.00 eV for the minority spin, which add in squares. In these sums the two spins have 0.15 and 0.00 states per eV and atom. With one relaxation time, the current's spin polarisation is 100%, in favour of the majority spin.", "These figures aren't settled: between the two densest k-meshes that were used, the lowest, the middle and the highest plasma frequency differ by 0.02, 0.01 and 0.10 eV, and their root mean square by 9%.", "A plasma frequency under 0.2 eV may be mostly the k-mesh's noise.", "The remaining notes are on the crystal's structure and ground state.", "The crystal's relaxation moved far from the starting structure.", "The crystal's relaxation began in space group R-3m with 18 atoms in the primitive cell, and didn't keep that symmetry.", "The magnetic order is undecided, since the lowest states are too close to rank with confidence.", "The ground state's Fermi level lies about 0.3 eV above a gap of about 0.5 eV, with 1 electron between them for every 18 atoms, and about 0.3 eV below a gap of about 1.2 eV, with 2 holes between them for every 18 atoms.", "The crystal comes out as a metal with its U, which suits insulators: a U favours moments, and an order of charges or orbitals that would open a gap can be missed."]}, "run_times": {"this_property": ["r²SCAN+U single point with band energies, 19 runs (18 atoms, 400 k-points, spin-polarised): from 1.7 min (bands at 320 k-points) to 6.5 min (bands at 1,516 k-points) on 16 vCPUs, summing to 71 min.", "BoltzTraP2, band interpolation and Boltzmann transport, 4 runs (18 atoms, 3 bands): from 2 s (76 irreducible k-points) to 7 s (1,386 irreducible k-points) on 4 vCPUs, summing to 13 s.", "BoltzTraP2, band interpolation and Boltzmann transport, 2 runs (18 atoms, 3 bands): 35 s (3,913 irreducible k-points) and 5.1 min (10,610 irreducible k-points) on 32 vCPUs (AMD EPYC).", "Together these used 22 vCPU-hours."]}}